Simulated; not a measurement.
{"formula": "SnV2Br6", "space_group": "C2/m", "property": "Bader charges", "method": {"name": "r²SCAN+U+rVV10 (U = 1 eV on V), with Bader's analysis of the density", "program": "our DFT code", "known_error": "In our tests on over 100 crystals, our DFT code's and VASP's mean charges of an element differed by 0.01 e in the median, and by about 0.3 e at most, in perchlorates, where our DFT code's match a calculation with all the electrons."}, "notes": ["Sites are numbered by element in the order of the structure's list, and are given only where an element's atoms differ by 0.05 e or more.", "A Bader charge is not an oxidation state: in a salt it's usually smaller, and in an alloy it also counts how the atoms share the space.", "Our own script averages the atoms' charges, and gives any maximum of the density on a bond between two like atoms of a non-metal or metalloid to those atoms.", "The values leave out spin–orbit coupling.", "The remaining notes are on the crystal's structure and ground state.", "In our tests on five chlorides and bromides, the gap in r²SCAN with a U was up to 1.5 eV too narrow.", "r²SCAN+U+rVV10 can choose the wrong magnetic order, or give one to a crystal that really has none."], "values": {"mean_charges_e": {"Sn": 1.17, "V": 1.35, "Br": -0.64}, "charges_of_unlike_sites_e": {"Br1": -0.65, "Br2": -0.68, "Br3": -0.61}, "mean_basin_volumes_Å3": {"Sn": 23.1, "V": 12.4, "Br": 34.9}}, "structure": {"cell": {"a": 14.521, "b": 3.915, "c": 9.343, "beta": 103.11}, "sites": [["Sn", "2a", 0, 0, 0], ["V", "4i", 0.3265, 0, 0.6562], ["Br", "4i", 0.0455, 0, 0.3268], ["Br", "4i", 0.3014, 0, 0.3663], ["Br", "4i", 0.3441, 0, 0.9461]], "relaxed_in": "r²SCAN+U+rVV10 (U = 1 eV on V)", "starting_structure": "a calculated one from the Alexandria database"}, "ground_state": {"method": "r²SCAN+U+rVV10", "program": "our DFT code", "energy_above_hull_meV_per_atom": 42, "magnetic_order": "antiferromagnetic"}, "run_times": {"this_property": ["Our DFT code, r²SCAN+U+rVV10 single point with Bader charges (9 atoms, 144 k-points, spin-polarised): 16 s on 16 vCPUs (AMD EPYC)."]}}